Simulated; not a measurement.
{"formula": "Cr2SeSCl2", "space_group": "Pmm2", "property": "magnetocrystalline anisotropy and orbital moments", "method": {"name": "r²SCAN with spin–orbit coupling, in the projected form, by second variation", "program": "dft", "known_error": "On insulators with first-row d³ or high-spin d⁵ ions in our tests, it missed the measured anisotropy by up to 0.35 meV per magnetic atom. On eight of those in the DFT code, second variation missed by up to 0.13 meV, which was half of that crystal's measured value, and gave the wrong sign for one with a tiny anisotropy. r²SCAN has no unique form for spins that can tilt. On 60 random magnets with small cells, in the DFT code but with older PAW data and coarser k-meshes, the spin–orbit part in its multicollinear form, which we trust less, differed from the projected form's by a median of 21%, and had the other sign for 6. In the projected form, second variation came within 10% of self-consistent runs for 56 of the 58 of those that had both."}, "notes": ["These values belong to the calculated collinear order, which may well not be the real one, and another order would have others.", "The anisotropy is for 0 K, and includes the dipolar energy. We haven't tested the orbital moments against measurements.", "An element's sites are numbered as they come in the structure.", "The remaining notes are on the crystal's structure and ground state.", "Without a U, the gap in r²SCAN+rVV10 of a compound with moments on an open d shell can be several times too narrow.", "r²SCAN+rVV10 can choose the wrong magnetic order, or give one to a crystal that really has none."], "caution": "Some of these results are doubtful; see the notes after them.", "values": {"anisotropy_constant_MJ_per_m3": 0.13, "anisotropy_energy_meV_per_magnetic_atom": 0.05, "easy_axis": "a", "hard_axis": "c", "direction_is_clear_of_the_known_error": false, "spin_magnetisation_T": 0.56, "orbital_moments_μB": {"spins along a": {"Cr1": -0.01, "Cr2": -0.017, "Se": 0.005}, "spins along b": {"Cr1": -0.016, "Cr2": -0.002, "Se": 0.007}}}, "structure": {"cell": {"a": 3.473, "b": 4.918, "c": 7.254}, "sites": [["Cr", "1a", 0, 0, 0], ["Cr", "1d", 0.5, 0.5, 0.2875], ["Se", "1b", 0, 0.5, 0.0438], ["S", "1c", 0.5, 0, 0.2277], ["Cl", "1b", 0, 0.5, 0.5086], ["Cl", "1c", 0.5, 0, 0.7773]], "relaxed_in": "r²SCAN+rVV10", "starting_structure": "a calculated one, made by putting other elements into a structure from the Materials Project or the Crystallography Open Database and relaxing it with the learned potential PET-OMat"}, "ground_state": {"method": "r²SCAN+rVV10", "program": "dft", "energy_above_hull_meV_per_atom": 24, "magnetic_order": "ferromagnetic", "kind_of_order_is_decided_in_this_method": false}, "notes_on_the_results": {"notes": ["Spin–orbit coupling is added to the collinear state by second variation. In r²SCAN the spin moments within atomic spheres are Cr1 2.76, Cr2 2.81, Se −0.13, S −0.12 μB. Without spin–orbit coupling, and on a rough k-mesh, the gap is about 0.9 eV.", "The easiest direction comes out as a. Spins along b cost 0.050 meV per magnetic atom more, and along c, the hardest, 0.058. The barrier between the first two is K = 0.129 MJ/m³, to within about 0.003 from the k-points and their smearing. K is less than semilocal functionals usually miss by in an insulator, so which direction is easier isn't settled.", "In meV per magnetic atom, the energy along b less that along a is made of +0.0324 from spin–orbit coupling in second variation and +0.0174 from the dipolar fields between the atoms (without a sample's shape). Half the change in each element's spin–orbit energy is Cr +0.0303, Se +0.0140, S +0.0037, Cl −0.0149. That splits what two elements cause together equally between them, and would add up to the first part if second order were exact.", "Orbital moments are means over a site's atoms, projected on orthogonalised (Löwdin) atomic orbitals, in second variation, and positive where parallel to the atom's spin.", "The anisotropy field 2|K|/M would be 0.57 T and the hardness 0.71, but no field, magnetic hardness or energy product is given as a value, since K's sign isn't settled.", "The dipolar part is summed over the spin density of the run without spin–orbit coupling. It leaves out each atom's field on itself, taking an atom to be all the points that lie nearest to it. With touching spheres as the atoms, it would be +0.0159 meV per magnetic atom, in place of +0.0174.", "In its projected form, r²SCAN sees the spin density only along the direction that is being tested, so a tilt of the spins away from that direction has no exchange field.", "The finest k-mesh has 1,024 points, with a smearing of 0.05 eV. The directions are compared by their free energies at that smearing. The PAW data and the cutoff, of 528 eV, are the defaults of the DFT code.", "The remaining notes are on the crystal's structure and ground state.", "The magnetic order is undecided, since the lowest states are too close to rank with confidence."]}, "run_times": {"this_property": ["r²SCAN single point (6 atoms, 128 k-points, spin-polarised): 14 s on 4 vCPUs (Intel Xeon).", "NumPy and SciPy, dipolar sum over the spin density: 3 s on 4 vCPUs (Intel Xeon).", "r²SCAN single point with force-theorem magnetic anisotropy, continued from the converged state, 2 runs (6 atoms, 128 k-points, spin-polarised): 47 s and 1.7 min (1,024-point k-mesh for the non-self-consistent bands) on 4 vCPUs (Intel Xeon).", "Together these used 11 vCPU-minutes."]}}